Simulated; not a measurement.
{"series": "Ions by the loss of CO from MF(CO), in the gas", "what_changes": "the central atom, M", "about": "These values are gathered from the members' own records, and the series may have further members that aren't given here. A pair of members is compared in the methods that have both. The methods disagree on it if two put it in opposite orders, each by more than any stated margin, and it's otherwise too close to tell if one is within that margin. Signs are counted likewise. A percentage is null where the mean size is within the margin. Agreement between methods doesn't show that they're right.", "quantities": [{"quantity": "the threshold at 0 K of dissociative ionisation, in eV", "methods_and_checks": ["A threshold is the least energy that an electron has to bring for the parts at rest, with no barrier or resonance calculated, and a negative one means that the step gives out energy. Single points in PySCF, in a triple-zeta basis with diffuse functions (quadruple zeta for CCSD(T)), on ωB97X-D3(BJ) structures, with a shared spin–orbit shift and, unless the value is vertical, zero-point energy. A member may never have been made. Each ion has the lowest form that any start reached. Other isomers weren't searched for, and may lie lower. The check that follows covers only the members that are marked as within it. On 16 measured thresholds of dissociative ionisation (of halomethanes, three hydrides and three carbonyls), ωB97M-V is off by a mean of 0.25 eV (2.1%), which passes the limit of 3% that was set beforehand, as do its trends."], "members": [{"member": "e⁻ + FeF(CO) → FeF⁺ + CO + 2 e⁻", "note": "In the reference determinant of B2GP-PLYP-D3(BJ), FeF(CO) is a mixture of spins (⟨S²⟩ is 4.07, against 3.75 for a pure quartet), which makes B2GP-PLYP-D3(BJ) less sure.", "ωB97M-V": 9.29, "PBE0-D3(BJ)": 9.63, "r²SCAN-D4": 10.16, "B2GP-PLYP-D3(BJ)": 9.69, "CCSD(T)": 9.46}, {"member": "e⁻ + RuF(CO) → RuF⁺ + CO + 2 e⁻", "ωB97M-V": 9.99, "PBE0-D3(BJ)": 10.39, "r²SCAN-D4": 10.62, "B2GP-PLYP-D3(BJ)": 10.32, "CCSD(T)": 10.19}, {"member": "e⁻ + CoF(CO) → CoF⁺ + CO + 2 e⁻", "note": "CCSD(T) is unsure, since its triples move it by 0.67 eV for this value.", "ωB97M-V": 10.37, "PBE0-D3(BJ)": 10.67, "r²SCAN-D4": 11.27, "B2GP-PLYP-D3(BJ)": 11.01, "CCSD(T)": 10.63}, {"member": "e⁻ + IrF(CO) → IrF⁺ + CO + 2 e⁻", "ωB97M-V": 11.89, "PBE0-D3(BJ)": 12.4, "r²SCAN-D4": 12.65, "B2GP-PLYP-D3(BJ)": 12.39, "CCSD(T)": 12.14}], "agreement": {"margin": 0.05, "all methods": {"on_each_member's_sign": {"agree": 4, "disagree": 0}, "on_each_pair's_order": {"agree": 6, "disagree": 0}}, "PBE0-D3(BJ) against ωB97M-V": {"on_each_member's_sign": {"agree": 4, "disagree": 0}, "on_each_pair's_order": {"agree": 6, "disagree": 0}, "mean_difference": 0.388, "mean_absolute_difference_as_percent_of_the_mean_size": 3.7, "mean_absolute_difference_in_changes_between_members_as_percent_of_their_mean_size": 8.4}, "r²SCAN-D4 against ωB97M-V": {"on_each_member's_sign": {"agree": 4, "disagree": 0}, "on_each_pair's_order": {"agree": 6, "disagree": 0}, "mean_difference": 0.79, "mean_absolute_difference_as_percent_of_the_mean_size": 7.6, "mean_absolute_difference_in_changes_between_members_as_percent_of_their_mean_size": 11.2}, "B2GP-PLYP-D3(BJ) against ωB97M-V": {"on_each_member's_sign": {"agree": 4, "disagree": 0}, "on_each_pair's_order": {"agree": 6, "disagree": 0}, "mean_difference": 0.468, "mean_absolute_difference_as_percent_of_the_mean_size": 4.5, "mean_absolute_difference_in_changes_between_members_as_percent_of_their_mean_size": 12.6}, "CCSD(T) against ωB97M-V": {"on_each_member's_sign": {"agree": 4, "disagree": 0}, "on_each_pair's_order": {"agree": 6, "disagree": 0}, "mean_difference": 0.22, "mean_absolute_difference_as_percent_of_the_mean_size": 2.1, "mean_absolute_difference_in_changes_between_members_as_percent_of_their_mean_size": 3.9}}}, {"quantity": "the threshold at 0 K of dissociative attachment, with the electron on what remains, in eV", "methods_and_checks": ["A threshold is the least energy that an electron has to bring for the parts at rest, with no barrier or resonance calculated, and a negative one means that the step gives out energy. Single points in PySCF, in a triple-zeta basis with diffuse functions (quadruple zeta for CCSD(T)), on ωB97X-D3(BJ) structures, with a shared spin–orbit shift and, unless the value is vertical, zero-point energy. A member may never have been made. Each ion has the lowest form that any start reached. Other isomers weren't searched for, and may lie lower. Thresholds of attachment aren't checked against measurements."], "members": [{"member": "e⁻ + FeF(CO) → FeF⁻ + CO", "note": "In the reference determinant of B2GP-PLYP-D3(BJ), FeF(CO) is a mixture of spins (⟨S²⟩ is 4.07, against 3.75 for a pure quartet), which makes B2GP-PLYP-D3(BJ) less sure.", "ωB97M-V": -0.32, "PBE0-D3(BJ)": 0.07, "r²SCAN-D4": 0.46, "B2GP-PLYP-D3(BJ)": 0.15, "CCSD(T)": -0.22}, {"member": "e⁻ + RuF(CO) → RuF⁻ + CO", "ωB97M-V": 0.55, "PBE0-D3(BJ)": 0.93, "r²SCAN-D4": 1.01, "B2GP-PLYP-D3(BJ)": 0.79, "CCSD(T)": 0.49}, {"member": "e⁻ + CoF(CO) → CoF⁻ + CO", "ωB97M-V": 0.24, "PBE0-D3(BJ)": 0.56, "r²SCAN-D4": 0.94, "B2GP-PLYP-D3(BJ)": 0.96, "CCSD(T)": 0.47}, {"member": "e⁻ + IrF(CO) → IrF⁻ + CO", "ωB97M-V": 0.94, "PBE0-D3(BJ)": 1.34, "r²SCAN-D4": 1.37, "B2GP-PLYP-D3(BJ)": 1.21, "CCSD(T)": 0.86}], "agreement": {"margin": 0.05, "all methods": {"on_each_member's_sign": {"agree": 3, "disagree": 1}, "on_each_pair's_order": {"agree": 5, "disagree": 1}}, "PBE0-D3(BJ) against ωB97M-V": {"on_each_member's_sign": {"agree": 3, "disagree": 1}, "on_each_pair's_order": {"agree": 6, "disagree": 0}, "mean_difference": 0.373, "mean_absolute_difference_as_percent_of_the_mean_size": 72.7, "mean_absolute_difference_in_changes_between_members_as_percent_of_their_mean_size": 6.1}, "r²SCAN-D4 against ωB97M-V": {"on_each_member's_sign": {"agree": 3, "disagree": 1}, "on_each_pair's_order": {"agree": 6, "disagree": 0}, "mean_difference": 0.593, "mean_absolute_difference_as_percent_of_the_mean_size": 115.6, "mean_absolute_difference_in_changes_between_members_as_percent_of_their_mean_size": 31.5}, "B2GP-PLYP-D3(BJ) against ωB97M-V": {"on_each_member's_sign": {"agree": 3, "disagree": 1}, "on_each_pair's_order": {"agree": 5, "disagree": 1}, "mean_difference": 0.425, "mean_absolute_difference_as_percent_of_the_mean_size": 82.9, "mean_absolute_difference_in_changes_between_members_as_percent_of_their_mean_size": 40.1}, "CCSD(T) against ωB97M-V": {"on_each_member's_sign": {"agree": 4, "disagree": 0}, "on_each_pair's_order": {"agree": 5, "disagree": 0, "too_close_to_tell": 1}, "mean_difference": 0.0475, "mean_absolute_difference_as_percent_of_the_mean_size": 22.9, "mean_absolute_difference_in_changes_between_members_as_percent_of_their_mean_size": 26.7}}}]}